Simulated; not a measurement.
{"material": "amorphous SiO₂/largely crystalline HfO₂ with an oxide layer of 75% Ta and 25% V", "family": "dipole layers between amorphous silica and largely crystalline hafnia", "design": {"dopant": "Ta", "codopant": "V", "share": 25}, "added_cations_1e14_per_cm2": {"Ta": 5.44, "V": 1.81}, "method": "Learned potentials made this structure. NEP89 quenched the two films, and PET-MAD relaxed them, and then, with every mass set to 25 u, melted the middle of the stack at 5000 K, held it at 3200 K for 4.5 ps, cooled it to 1400 K in 9 ps and then to 100 K, and relaxed it. r²SCAN at 500 eV (PAW, Γ point, dipole correction) then relaxed it for up to 12 steps, towards 0.12 eV/Å. Atoms tagged 0 stayed where the potentials put them, and those tagged 2 moved as one body. The undoped stacks' and crystalline oxides' values were calculated beforehand in the DFT code, with the same PAW files. A threshold shift is the vacuum step of a blank, which is the same stack with a layer of HfO₂, less this stack's.", "check_against_measurements": "This method missed its check: for six elements, differences between mean shifts were 0.32 V off, where 0.25 was allowed and predicting no change gives 0.44. That supports a large change's direction, and not its size. The other quantities are unchecked. No measured shift was compared for V.", "limits": "There is no silicon channel, gate metal or fixed charge, and the layer was put at the interface by hand. The potentials have no explicit long-range electrostatics. PET-MAD's energies favour large dipoles more than r²SCAN's do, so it probably exaggerates differences between layers. The slab's free faces can set its gap. The melt's height is fixed by an assumed volume for each oxide, which the added thickness mostly repeats.", "note": "This is one small glass. Its step scatters from glass to glass by 0.6 to 1.2 V, depending on the layer, so only the mean of many is a prediction. A state's shares are as the DFT code divides it among the atoms, and another division would give other shares.", "zero_of_the_shifts": "The blank only adds HfO₂ to HfO₂, which should shift nothing, yet its vacuum step lies 0.26 ± 0.05 V from that of the stack with no layer, for an unknown cause. So the zero of these shifts is unsure by about that much, and those from the blank were mostly more negative than the measured ones. This layer's mean shift is negative from the blank and positive from the stack with no layer, so the calculation doesn't show which way it moves a threshold.", "threshold_shift_of_all_cells_V": {"mean": -0.199, "standard_error": 0.051, "cells": 126, "mean_from_the_stack_with_no_layer": 0.058}, "r2SCAN": {"vacuum_step_hafnia_less_silica_eV": -1.376, "slab_gap_eV": 2.359, "highest_filled_state_shares": {"O": 0.95, "Si": 0.0, "Hf": 0.05, "Ta": 0.0, "V": 0.0}, "lowest_empty_state_shares": {"O": 0.28, "Si": 0.0, "Hf": 0.03, "Ta": 0.02, "V": 0.68}, "threshold_shift_V": -0.414, "largest_force_left_eV_per_angstrom": 0.101, "dopants": {"Ta": {"effective_coordination_number": 5.16, "oxygen_bond_angstrom": 1.947, "share_of_its_oxygens_on_Si": 0.07, "share_of_its_oxygens_on_Hf": 0.63}, "V": {"effective_coordination_number": 3.58, "oxygen_bond_angstrom": 1.704, "share_of_its_oxygens_on_Si": 0.0, "share_of_its_oxygens_on_Hf": 0.38}}, "Si_O_Si_bridges": 47, "oxygens_on_one_Si": 2, "O_O_bonds": 0}, "structure_from_the_learned_potentials": {"cell_angstrom": [10.5, 10.5, 30.0], "elements": "O O Si O Si O Si O O O O Si O Si O O Si O O O O O O Si O O O O Si O O O Si Si Si O O Si O O Si O Si O O Si Si O O Si O Si Si O Si Si O O O O O O O O O O O Si O O Si Si Hf O O Hf O Hf Hf O O O O O O Hf O Hf O O O O O Hf Hf O Hf Hf O O Hf Hf O O Hf Hf Hf O O Hf O Hf O O O O O O Hf Hf O O O Hf O Hf O O O O O O O O O O O O Hf O O O Hf Hf Ta V O Ta Ta O O Ta O O O O O O O V O O O O O O O O O O Ta Ta", "tags": "1110001100010010101011111100111101111010010011000101000010111001101101012222221122122222112122221221112112112121112222121212112111211111211211211111111111111111111111111111", "positions_angstrom": [[7.131, 2.763, 10.544], [3.225, 5.722, 9.829], [0.438, 6.192, 10.863], [10.055, 2.446, 9.031], [4.059, 4.326, 6.081], [10.076, 6.903, 7.873], [3.156, 6.415, 11.285], [7.989, 0.971, 12.383], [9.13, 8.247, 5.994], [6.52, 6.773, 7.836], [8.006, 0.011, 5.926], [4.399, 8.92, 10.581], [5.602, 4.932, 6.015], [1.937, 6.441, 5.773], [1.005, 7.353, 9.838], [5.473, 0.71, 6.664], [6.114, 5.983, 11.954], [7.048, 4.171, 8.068], [6.988, 7.345, 12.068], [9.766, 10.467, 7.779], [9.118, 0.335, 10.202], [5.558, 8.002, 9.947], [3.766, 9.664, 9.296], [3.138, 0.646, 9.407], [4.88, 3.723, 9.551], [9.584, 6.64, 11.6], [3.003, 5.303, 5.235], [2.064, 6.485, 7.399], [9.19, 0.093, 11.787], [7.7, 3.371, 13.131], [2.139, 3.359, 9.367], [4.496, 5.975, 12.051], [3.913, 1.186, 6.508], [8.395, 7.719, 11.374], [6.474, 3.96, 9.634], [4.855, 9.968, 11.746], [1.701, 6.002, 11.898], [9.46, 9.825, 6.289], [6.654, 5.288, 10.577], [7.665, 1.368, 8.121], [1.809, 9.397, 6.031], [8.141, 7.864, 9.771], [6.841, 5.403, 7.013], [6.835, 9.361, 8.04], [8.896, 9.055, 12.089], [0.618, 3.292, 9.946], [6.793, 7.977, 8.895], [0.389, 10.054, 5.506], [3.007, 0.001, 5.798], [4.359, 1.022, 11.885], [3.948, 2.685, 5.789], [3.44, 4.296, 9.118], [1.074, 7.456, 8.234], [0.328, 6.162, 5.468], [9.141, 1.09, 8.796], [9.542, 6.713, 6.346], [2.838, 1.123, 12.546], [3.537, 4.511, 7.562], [4.134, 1.493, 10.357], [2.989, 4.198, 15.596], [0.09, 4.81, 10.089], [3.166, 1.264, 7.953], [1.465, 8.93, 7.594], [0.812, 2.656, 11.434], [3.249, 8.019, 11.242], [2.218, 7.992, 5.269], [0.192, 0.367, 12.375], [7.091, 2.29, 12.137], [8.254, 5.712, 6.233], [1.719, 0.56, 10.196], [6.946, 0.243, 7.17], [1.421, 1.167, 11.698], [9.758, 8.754, 24.327], [2.755, 2.257, 22.758], [8.004, 4.661, 24.754], [8.007, 0.847, 23.239], [9.753, 2.259, 22.756], [4.506, 0.847, 23.242], [6.15, 2.522, 20.658], [7.879, 1.105, 20.994], [2.755, 7.505, 22.742], [1.007, 9.899, 24.759], [8.028, 6.349, 21.002], [8.01, 9.903, 24.76], [9.757, 4.978, 22.939], [6.257, 8.756, 24.331], [6.255, 10.232, 22.95], [1.008, 6.093, 23.222], [6.21, 3.97, 19.18], [6.624, 6.017, 15.777], [4.503, 9.903, 24.765], [4.216, 3.667, 20.597], [9.762, 7.505, 22.739], [2.757, 3.51, 24.34], [6.256, 3.514, 24.335], [8.004, 2.217, 24.711], [2.678, 2.366, 20.67], [9.755, 3.512, 24.338], [9.758, 10.232, 22.943], [4.868, 9.021, 20.843], [4.669, 10.232, 19.421], [7.969, 4.961, 19.439], [4.508, 2.215, 24.715], [9.847, 0.696, 19.512], [6.386, 7.775, 20.59], [1.007, 0.846, 23.238], [7.871, 0.037, 19.175], [0.744, 6.156, 20.985], [1.006, 7.457, 24.698], [9.887, 7.617, 20.519], [1.007, 4.655, 24.755], [0.845, 4.878, 19.42], [8.341, 4.627, 17.338], [0.948, 8.902, 20.907], [6.257, 4.979, 22.934], [8.009, 7.463, 24.693], [6.252, 2.258, 22.755], [2.758, 4.976, 22.941], [4.579, 5.245, 19.404], [8.007, 6.096, 23.22], [9.683, 3.526, 19.045], [4.508, 4.66, 24.756], [9.087, 5.641, 14.956], [2.756, 8.754, 24.33], [1.054, 1.05, 21.124], [6.415, 7.477, 16.971], [1.002, 2.212, 24.712], [4.854, 6.322, 20.984], [1.719, 9.316, 15.498], [4.515, 5.35, 17.246], [6.258, 7.508, 22.741], [6.351, 6.502, 18.87], [8.198, 8.89, 20.43], [6.146, 1.139, 19.153], [1.182, 0.069, 17.613], [9.686, 6.179, 18.956], [4.51, 7.462, 24.693], [3.627, 9.002, 18.065], [9.711, 2.362, 20.743], [2.756, 10.23, 22.946], [0.948, 3.548, 20.96], [4.477, 1.18, 21.075], [4.507, 6.094, 23.221], [2.348, 5.831, 16.714], [9.403, 2.844, 17.033], [0.436, 9.126, 16.617], [0.51, 4.842, 17.14], [2.255, 1.696, 17.348], [9.498, 6.151, 16.697], [10.438, 8.79, 18.653], [9.65, 9.655, 15.89], [3.618, 9.161, 16.23], [5.525, 1.921, 12.54], [8.424, 1.413, 17.631], [8.679, 3.048, 15.389], [6.366, 9.145, 18.658], [5.922, 3.474, 15.476], [1.996, 3.06, 18.761], [5.437, 8.903, 15.892], [4.507, 3.858, 16.346], [2.759, 0.721, 19.242], [4.141, 2.648, 17.454], [0.698, 2.275, 16.495], [6.423, 5.347, 13.373], [3.25, 7.321, 15.85], [3.374, 0.627, 16.22], [8.005, 3.588, 20.919], [2.585, 5.768, 18.751], [8.367, 7.628, 17.061], [0.632, 7.222, 16.541], [7.44, 4.519, 14.697], [0.959, 10.186, 19.601]]}, "structure_after_r2SCAN": {"cell_angstrom": [10.5, 10.5, 30.0], "elements": "O O Si O Si O Si O O O O Si O Si O O Si O O O O O O Si O O O O Si O O O Si Si Si O O Si O O Si O Si O O Si Si O O Si O Si Si O Si Si O O O O O O O O O O O Si O O Si Si Hf O O Hf O Hf Hf O O O O O O Hf O Hf O O O O O Hf Hf O Hf Hf O O Hf Hf O O Hf Hf Hf O O Hf O Hf O O O O O O Hf Hf O O O Hf O Hf O O O O O O O O O O O O Hf O O O Hf Hf Ta V O Ta Ta O O Ta O O O O O O O V O O O O O O O O O O Ta Ta", "tags": "1110001100010010101011111100111101111010010011000101000010111001101101012222221122122222112122221221112112112121112222121212112111211111211211211111111111111111111111111111", "positions_angstrom": [[7.134, 2.666, 10.526], [3.336, 5.652, 9.876], [0.499, 6.158, 10.852], [10.055, 2.446, 9.031], [4.059, 4.326, 6.081], [10.076, 6.903, 7.873], [3.242, 6.305, 11.348], [7.853, 0.757, 12.314], [9.13, 8.247, 5.994], [6.52, 6.773, 7.836], [8.006, 0.011, 5.926], [4.38, 8.872, 10.601], [5.602, 4.932, 6.015], [1.937, 6.441, 5.773], [1.049, 7.336, 9.841], [5.473, 0.71, 6.664], [6.181, 5.825, 12.081], [7.048, 4.171, 8.068], [7.042, 7.201, 12.122], [9.766, 10.467, 7.779], [9.122, 0.311, 10.186], [5.578, 8.019, 9.963], [3.683, 9.599, 9.334], [3.092, 0.601, 9.394], [4.904, 3.616, 9.506], [9.627, 6.554, 11.588], [3.003, 5.303, 5.235], [2.064, 6.485, 7.399], [9.158, 0.003, 11.758], [7.736, 3.11, 13.151], [2.164, 3.324, 9.367], [4.553, 5.846, 12.171], [3.913, 1.186, 6.508], [8.415, 7.61, 11.376], [6.485, 3.892, 9.633], [4.8, 9.934, 11.767], [1.75, 5.919, 11.894], [9.46, 9.825, 6.289], [6.649, 5.158, 10.659], [7.665, 1.368, 8.121], [1.809, 9.397, 6.031], [8.128, 7.797, 9.782], [6.841, 5.403, 7.013], [6.835, 9.361, 8.04], [8.948, 8.953, 12.054], [0.637, 3.282, 9.929], [6.793, 7.977, 8.895], [0.389, 10.054, 5.506], [3.007, 0.001, 5.798], [4.298, 0.982, 11.878], [3.948, 2.685, 5.789], [3.474, 4.243, 9.114], [1.074, 7.456, 8.234], [0.328, 6.162, 5.468], [9.141, 1.09, 8.796], [9.542, 6.713, 6.346], [2.781, 1.102, 12.531], [3.537, 4.511, 7.562], [4.095, 1.433, 10.347], [2.946, 3.559, 15.709], [0.144, 4.809, 10.033], [3.166, 1.264, 7.953], [1.465, 8.93, 7.594], [0.795, 2.658, 11.426], [3.32, 7.907, 11.311], [2.218, 7.992, 5.269], [0.13, 0.371, 12.37], [7.047, 2.133, 12.091], [8.254, 5.712, 6.233], [1.665, 0.559, 10.177], [6.946, 0.243, 7.17], [1.365, 1.157, 11.684], [9.773, 8.03, 24.526], [2.769, 1.533, 22.957], [8.018, 3.937, 24.953], [8.022, 0.123, 23.438], [9.767, 1.535, 22.954], [4.52, 0.123, 23.441], [6.161, 1.827, 20.865], [7.893, 0.392, 21.185], [2.769, 6.781, 22.941], [1.021, 9.175, 24.958], [8.034, 5.639, 21.211], [8.024, 9.179, 24.958], [9.771, 4.254, 23.138], [6.272, 8.032, 24.53], [6.27, 9.508, 23.148], [1.022, 5.369, 23.421], [6.229, 3.289, 19.399], [6.637, 5.426, 16.009], [4.518, 9.179, 24.963], [4.223, 2.957, 20.768], [9.776, 6.781, 22.938], [2.771, 2.786, 24.539], [6.27, 2.79, 24.534], [8.019, 1.493, 24.91], [2.693, 1.652, 20.864], [9.769, 2.788, 24.536], [9.772, 9.508, 23.142], [4.884, 8.316, 21.017], [4.691, 9.547, 19.611], [7.989, 4.251, 19.658], [4.522, 1.491, 24.914], [9.865, -0.019, 19.712], [6.394, 7.065, 20.811], [1.021, 0.122, 23.436], [7.892, -0.636, 19.354], [0.749, 5.445, 21.181], [1.021, 6.733, 24.896], [9.902, 6.92, 20.724], [1.021, 3.931, 24.954], [0.856, 4.174, 19.616], [8.347, 3.993, 17.576], [0.932, 8.216, 21.139], [6.271, 4.255, 23.133], [8.024, 6.739, 24.892], [6.266, 1.534, 22.954], [2.773, 4.252, 23.14], [4.586, 4.545, 19.583], [8.022, 5.372, 23.419], [9.7, 2.83, 19.237], [4.522, 3.936, 24.954], [9.095, 5.089, 15.175], [2.77, 8.03, 24.528], [1.076, 0.341, 21.318], [6.436, 6.89, 17.223], [1.016, 1.488, 24.911], [4.873, 5.59, 21.184], [1.723, 8.611, 15.672], [4.514, 4.604, 17.41], [6.273, 6.784, 22.94], [6.321, 5.838, 19.066], [8.201, 8.179, 20.597], [6.164, 0.464, 19.354], [1.181, -0.622, 17.803], [9.699, 5.494, 19.168], [4.524, 6.738, 24.892], [3.665, 8.32, 18.235], [9.739, 1.651, 20.934], [2.771, 9.506, 23.145], [0.966, 2.839, 21.154], [4.495, 0.468, 21.274], [4.521, 5.37, 23.419], [2.329, 5.141, 16.89], [9.387, 2.225, 17.168], [0.454, 8.445, 16.795], [0.486, 4.151, 17.328], [2.253, 1.004, 17.518], [9.488, 5.52, 16.942], [10.478, 8.077, 18.852], [9.676, 8.962, 16.042], [3.637, 8.478, 16.399], [5.47, 1.888, 12.512], [8.444, 0.78, 17.815], [8.595, 2.513, 15.565], [6.383, 8.497, 18.822], [5.855, 2.991, 15.432], [2.031, 2.356, 18.948], [5.461, 8.261, 16.076], [4.47, 3.187, 16.414], [2.782, 0.023, 19.42], [4.145, 1.93, 17.497], [0.691, 1.604, 16.679], [6.543, 5.173, 13.496], [3.268, 6.627, 16.064], [3.338, -0.076, 16.358], [8.033, 2.871, 21.124], [2.586, 5.066, 18.924], [8.38, 7.008, 17.333], [0.649, 6.537, 16.765], [7.417, 4.088, 14.786], [0.977, 9.468, 19.799]]}, "run_times": ["melt and quench of 2 cells with the learned potential PET-MAD, 64 runs (172 atoms): 2,149 to 5,078 s each on 4 vCPUs (AMD EPYC, Intel Xeon).", "r²SCAN relaxation, 128 runs (172 atoms): 144 to 738 s each on 16 vCPUs (AMD EPYC, Intel Xeon).", "HSE06 single point, 4 runs (172 atoms): 580 to 1,245 s each on 16 vCPUs (AMD EPYC, Intel Xeon)."]}